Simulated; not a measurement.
{"film": "amorphous InGaZnO₄ of low density (5.24 g/cm³)", "defect": "an oxygen vacancy", "method": "Plane-wave PAW DFT in VASP 6.6.1, with the potentials In_d, Ga_d_GW, Zn, O and H, at 450 eV, in a periodic amorphous cell of about 72 metal atoms, made self-consistent at the one k-point (¼, ¼, ¼). Each run begins with a rough one in PBEsol, which in a charged cell gives a BRMIX warning, as it starts from neutral atoms. Every run is a single point at a structure that r²SCAN relaxed in our DFT code, in a cell that a learned potential had quenched. A defect's structure is a minimum from a search about one site. It needn't be the lowest there, nor its charge the stable one. The cell has one defect for about 100 O, and a uniform background cancels any charge. Its O are matched to the perfect film's by the least movement, which also names any vacant site, and a distance from the defect is from the nearest of that site and its H. The O K edge is the absorption of X-rays by one O's 1s electron, in the dipole approximation, as the mean of three polarisations. The cell is made self-consistent, without spin, with a whole 1s electron or half of one taken from that O and from the cell, in the meta-GGA r²SCAN or LAK. With that density held, the empty levels are found at four special k-points. A line's energy is its level, plus the cost in total energy of the whole hole in the same functional, plus one constant for each method, which puts crystalline ZnO's highest peak at 537.6 eV, the median of seven published spectra, which span 1.1 eV. Lines are Gaussians, 1 eV wide at half height, and there are no vibrations or excitations of a second electron. Everything is for 528 to 548 eV. The edge is where the cross-section first reaches 0.25 Mb, the mean energy is weighted by it, and a peak is a maximum that stands out by 3% of the highest. An initial-state shift is the depth of r²SCAN's 1s level with no hole, less the mean in the perfect cell. For that, the levels of the half of the atoms that lie furthest from the defect are aligned with the perfect cell's. The O is the hydroxyl's, or at a vacancy the one within 4 Å whose level the vacancy changes most, up or down. It's compared with the O at the same site of the perfect film. A film's spectrum would be the mean over all its O. The initial-state shifts aren't corrected for the charged defect's periodic images or background. In, Ga and Zn count as bonded to O within 2.65, 2.35 and 2.5 Å, and to H within 2.45, 2.2 and 2.25, and H to O within 1.3.", "film's_making": "The film is modelled by 8 cubic, periodic and stoichiometric cells of 168 atoms, with no surface and no hydrogen of their own. A learned potential cooled each from a melt, at 10 K/ps from 1,900 to 700 K, in a swollen box that it then released, which left it less dense, with wider voids. r²SCAN relaxed the cells to zero pressure, though a cube keeps a shear stress of about 1 GPa, and aged them: it put a vacancy (neutral, and +2) or a proton at each O, or a hydride beside each metal atom, relaxed, undid that and relaxed again, and kept any form that was over 0.04 eV lower with no O–O or metal–metal bond. A wider search can still find lower ones. A sputtered or ALD film isn't made so, and its structure may differ.", "known_errors": "At three sites in r²SCAN with a whole hole, a 3×3×3 mesh in place of the four k-points changed the cross-section by 1% on average, and moved the edge and peaks by at most 0.1 eV, though a faint peak can come or go. No larger cell was tried, and no second code has repeated a spectrum.", "lab_check": "Six measured peaks of crystalline β-Ga₂O₃, In₂O₃ and Mg(OH)₂ were compared with our nearest ones. On the scale that we had fixed beforehand, from the highest peaks of ZnO and MgO, r²SCAN's with a whole hole were 1.0 eV off on average, or 30% of the peaks' spacing, which misses our bar of 15%. That matched different peaks of MgO, so after seeing the spectra we set the scale here on ZnO alone. On it the miss is 0.5 eV (15%) with a whole hole in either functional, which is no fresh test. Half a hole does as well on the oxides, but gives no separate first peak in the hydroxide. The heights weren't checked, and we found no measured spectrum of a film like these or of a defect.", "series": "O K edges: oxygen vacancies in amorphous InGaZnO₄ of low density (5.24 g/cm³)", "cell": {"name": "cell 1, site 110", "atoms_with_no_defect": "In24 Ga24 Zn24 O96", "side_Å": 13.43, "film's_density_g/cm³": 5.24}, "charge": "+2", "metals_about_the_vacant_site_in_the_perfect_film": "InGaZn", "atoms_within_4_Å_of_the_defect_or_described_below,_by_their_numbers_in_this_cell,_xyz_in_Å": "the vacant site: 0.00 0.00 0.00; O 126: 1.80 0.62 0.67; Zn 63: -1.27 -1.24 -1.31; In 14: 0.25 2.04 0.79; O 120: -1.26 1.98 -0.59; Ga 29: 1.94 -0.81 1.91; O 143: -2.84 -0.76 -0.41; O 142: 0.14 -2.41 -1.75; O 138: 0.42 -1.48 2.62; Zn 71: -2.80 1.20 0.26; O 107: 0.07 1.41 2.76; O 149: 2.28 -2.11 0.49; O 72: -2.67 0.67 2.07; In 16: -1.17 -0.33 3.33; O 147: -1.63 -0.66 -3.10; Ga 34: 1.73 -2.98 -1.02; In 2: 3.44 1.49 -0.32; O 100: 1.18 3.74 0.21", "about_this_form": ["The film doesn't go back once this defect is undone, so its changes include a lasting rearrangement."], "O": "atom 142", "is": "the most changed O within 4 Å", "neighbours_(and_how_many_O_each_metal_has)": "Ga at 1.84 Å (4 O), Zn at 1.88 Å (3 O), In at 2.15 Å (5 O)", "from_the_defect_Å": 2.98, "in_the_perfect_film": "Ga at 1.83 Å (4 O), Zn at 2.03 Å (4 O), In at 2.10 Å (5 O)", "moved_from_there_Å": 0.17, "initial-state_shift_in_r²SCAN_eV": 0.34, "of_which_the_change_from_the_perfect_film_eV": 0.51, "absorption_in_the_perfect_film": {"cross-section_in_Mb_at_every_0.5_eV_from_528_eV": {"r²SCAN, whole hole": "0.00 0.00 0.00 0.00 0.00 0.02 0.07 0.18 0.36 0.62 0.86 0.97 0.96 0.86 0.73 0.66 0.74 0.82 0.78 0.70 0.66 0.63 0.63 0.63 0.61 0.57 0.48 0.40 0.38 0.39 0.41 0.43 0.40 0.36 0.34 0.32 0.31 0.32 0.34 0.36 0.38", "r²SCAN, half a hole": "0.00 0.00 0.00 0.00 0.01 0.03 0.09 0.19 0.33 0.49 0.69 0.92 1.01 0.90 0.73 0.73 0.88 0.98 0.95 0.85 0.78 0.76 0.77 0.82 0.85 0.80 0.64 0.53 0.50 0.50 0.53 0.52 0.47 0.44 0.40 0.37 0.37 0.39 0.40 0.41 0.42", "LAK, whole hole": "0.00 0.00 0.00 0.00 0.00 0.03 0.09 0.21 0.42 0.72 0.91 0.95 0.93 0.82 0.69 0.64 0.72 0.76 0.72 0.67 0.60 0.55 0.57 0.61 0.61 0.55 0.45 0.39 0.37 0.39 0.43 0.42 0.38 0.35 0.33 0.31 0.31 0.32 0.34 0.36 0.38"}, "peaks_in_eV_(and_Mb)": {"r²SCAN, whole hole": "533.7 (0.98), 536.5 (0.82), 543.4 (0.43)", "r²SCAN, half a hole": "533.9 (1.01), 536.6 (0.99), 540.0 (0.85), 543.1 (0.53)", "LAK, whole hole": "533.5 (0.95), 536.4 (0.76), 539.8 (0.62), 543.2 (0.43)"}, "edge_eV": {"r²SCAN, whole hole": 531.73, "r²SCAN, half a hole": 531.73, "LAK, whole hole": 531.63}, "mean_energy_eV": {"r²SCAN, whole hole": 538.43, "r²SCAN, half a hole": 538.78, "LAK, whole hole": 538.35}}, "absorption_with_the_defect": {"cross-section_in_Mb_at_every_0.5_eV_from_528_eV": {"r²SCAN, whole hole": "0.00 0.00 0.00 0.00 0.00 0.00 0.03 0.09 0.26 0.62 1.03 1.09 0.96 0.92 0.76 0.62 0.68 0.77 0.72 0.63 0.57 0.56 0.56 0.54 0.52 0.47 0.46 0.49 0.53 0.49 0.43 0.45 0.47 0.46 0.42 0.35 0.29 0.29 0.32 0.35 0.38", "r²SCAN, half a hole": "0.00 0.00 0.00 0.00 0.00 0.02 0.05 0.11 0.23 0.45 0.78 1.06 1.08 0.98 0.81 0.74 0.84 0.92 0.88 0.77 0.72 0.71 0.68 0.69 0.67 0.62 0.60 0.61 0.60 0.54 0.55 0.59 0.59 0.56 0.48 0.39 0.35 0.35 0.37 0.40 0.41", "LAK, whole hole": "0.00 0.00 0.00 0.00 0.00 0.02 0.06 0.14 0.38 0.79 1.05 1.01 0.94 0.82 0.66 0.63 0.71 0.71 0.63 0.58 0.55 0.53 0.49 0.50 0.52 0.48 0.47 0.51 0.51 0.43 0.41 0.45 0.46 0.44 0.38 0.31 0.28 0.29 0.32 0.35 0.37"}, "peaks_in_eV_(and_Mb)": {"r²SCAN, whole hole": "533.3 (1.11), 536.5 (0.77), 542.0 (0.53), 544.1 (0.47)", "r²SCAN, half a hole": "533.7 (1.10), 536.6 (0.92), 543.6 (0.60)", "LAK, whole hole": "533.1 (1.06), 536.2 (0.73), 539.8 (0.52), 541.7 (0.52), 543.9 (0.46)"}, "edge_eV": {"r²SCAN, whole hole": 531.98, "r²SCAN, half a hole": 532.05, "LAK, whole hole": 531.78}, "mean_energy_eV": {"r²SCAN, whole hole": 538.55, "r²SCAN, half a hole": 538.87, "LAK, whole hole": 538.42}}, "change_from_the_perfect_film_eV": {"edge": {"r²SCAN, whole hole": 0.25, "r²SCAN, half a hole": 0.32, "LAK, whole hole": 0.16}, "mean energy": {"r²SCAN, whole hole": 0.12, "r²SCAN, half a hole": 0.09, "LAK, whole hole": 0.07}}, "run_times": ["r²SCAN ground state, with core levels and field gradients, in VASP, 2 runs (167 to 168 atoms): 821 to 1,159 s each on 16 vCPUs (AMD EPYC, Intel Xeon).", "r²SCAN single point with a core hole, and its absorption at that density, in VASP, 2 runs (167 to 168 atoms): 2,423 to 2,703 s each on 16 vCPUs (AMD EPYC).", "r²SCAN single point with half a core hole, and its absorption at that density, in VASP, 2 runs (167 to 168 atoms): 2,531 to 2,593 s each on 16 vCPUs (Intel Xeon).", "LAK single point with a core hole, and its absorption at that density, in VASP, 2 runs (167 to 168 atoms): 2,650 to 2,954 s each on 16 vCPUs (Intel Xeon).", "LAK ground state, with core levels and field gradients, in VASP, 2 runs (167 to 168 atoms): 779 to 1,158 s each on 16 vCPUs (AMD EPYC, Intel Xeon)."]}